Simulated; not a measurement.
{"series": "The Σ43 (556)[1-10] symmetric tilt boundary in bcc crystals", "what_changes": "the crystal", "about": "These values are gathered from the members' own records, and the series may have further members that aren't given here. A pair of members is compared in the methods that have both. The methods disagree on it if two put it in opposite orders, each by more than any stated margin, and it's otherwise too close to tell if one is within that margin. Signs are counted likewise. A percentage is null where the mean size is within the margin. Agreement between methods doesn't show that they're right.", "quantities": [{"quantity": "the boundary's energy, in J/m²", "methods_and_checks": [{"for": ["Mo", "Nb", "Ta", "W"], "about": "DFT at 0 K in the DFT code, on the lowest form that a search with potentials found, but for any that was set aside. r²SCAN relaxed it, and PBEsol and RPBE are single points, scaled to their own bulk volumes. The parted faces keep the boundary's repeat, with no larger reconstruction, and may keep part of the boundary. This sort missed its lab check, of clean boundaries in metals. The median of three of our higher-energy boundaries stood for a polycrystal. The energies were measured hot, and ours are at 0 K. Works of separation are unchecked."}, {"for": ["V"], "about": "DFT at 0 K in the DFT code, on the lowest form that a search with potentials found, but for any that was set aside. The parted faces keep the boundary's repeat, with no larger reconstruction, and may keep part of the boundary. This sort missed its lab check, of clean boundaries in metals. The median of three of our higher-energy boundaries stood for a polycrystal. The energies were measured hot, and ours are at 0 K. Works of separation are unchecked."}], "members": [{"member": "Mo", "r²SCAN": 2.078, "PBEsol": 2.018, "RPBE": 1.849}, {"member": "Nb", "note": "A lower candidate was set aside, since its grains had distorted to their middles or its relaxation hadn't ended.", "r²SCAN": 1.303, "PBEsol": 1.379, "RPBE": 1.231}, {"member": "Ta", "note": "Few or none of the search's random starts led straight to this form, so a lower one may well exist. A lower candidate was set aside, since its grains had distorted to their middles or its relaxation hadn't ended. The grains are distorted even in their middles (an atom's neighbours lie up to 0.19 Å from their places), so the two boundaries interact. ", "r²SCAN": 1.361, "PBEsol": 1.422, "RPBE": 1.252}, {"member": "V"}, {"member": "W", "r²SCAN": 2.676, "PBEsol": 2.554, "RPBE": 2.372}]}, {"quantity": "the work of separation, in J/m²", "methods_and_checks": [{"for": ["Mo", "Nb", "Ta", "W"], "about": "DFT at 0 K in the DFT code, on the lowest form that a search with potentials found, but for any that was set aside. r²SCAN relaxed it, and PBEsol and RPBE are single points, scaled to their own bulk volumes. The parted faces keep the boundary's repeat, with no larger reconstruction, and may keep part of the boundary. This sort missed its lab check, of clean boundaries in metals. The median of three of our higher-energy boundaries stood for a polycrystal. The energies were measured hot, and ours are at 0 K. Works of separation are unchecked."}, {"for": ["V"], "about": "DFT at 0 K in the DFT code, on the lowest form that a search with potentials found, but for any that was set aside. The parted faces keep the boundary's repeat, with no larger reconstruction, and may keep part of the boundary. This sort missed its lab check, of clean boundaries in metals. The median of three of our higher-energy boundaries stood for a polycrystal. The energies were measured hot, and ours are at 0 K. Works of separation are unchecked."}], "members": [{"member": "Mo", "r²SCAN": 4.4, "PBEsol": 4.71, "RPBE": 3.8}, {"member": "Nb", "note": "A lower candidate was set aside, since its grains had distorted to their middles or its relaxation hadn't ended.", "r²SCAN": 3.74, "PBEsol": 3.93, "RPBE": 3.2}, {"member": "Ta", "note": "Few or none of the search's random starts led straight to this form, so a lower one may well exist. A lower candidate was set aside, since its grains had distorted to their middles or its relaxation hadn't ended. The grains are distorted even in their middles (an atom's neighbours lie up to 0.19 Å from their places), so the two boundaries interact. ", "r²SCAN": 4.59, "PBEsol": 4.67, "RPBE": 3.94}, {"member": "V"}, {"member": "W", "r²SCAN": 5.1, "PBEsol": 5.33, "RPBE": 4.44}]}, {"quantity": "the excess volume, in Å³/Å²", "methods_and_checks": [{"for": ["Mo", "Nb", "Ta", "W"], "about": "DFT at 0 K in the DFT code, on the lowest form that a search with potentials found, but for any that was set aside. r²SCAN relaxed it, and PBEsol and RPBE are single points, scaled to their own bulk volumes. The parted faces keep the boundary's repeat, with no larger reconstruction, and may keep part of the boundary. This sort missed its lab check, of clean boundaries in metals. The median of three of our higher-energy boundaries stood for a polycrystal. The energies were measured hot, and ours are at 0 K. Works of separation are unchecked."}, {"for": ["V"], "about": "DFT at 0 K in the DFT code, on the lowest form that a search with potentials found, but for any that was set aside. The parted faces keep the boundary's repeat, with no larger reconstruction, and may keep part of the boundary. This sort missed its lab check, of clean boundaries in metals. The median of three of our higher-energy boundaries stood for a polycrystal. The energies were measured hot, and ours are at 0 K. Works of separation are unchecked."}], "members": [{"member": "Mo", "r²SCAN": 0.25}, {"member": "Nb", "note": "A lower candidate was set aside, since its grains had distorted to their middles or its relaxation hadn't ended.", "r²SCAN": 0.11}, {"member": "Ta", "note": "Few or none of the search's random starts led straight to this form, so a lower one may well exist. A lower candidate was set aside, since its grains had distorted to their middles or its relaxation hadn't ended. The grains are distorted even in their middles (an atom's neighbours lie up to 0.19 Å from their places), so the two boundaries interact. ", "r²SCAN": 0.23}, {"member": "V"}, {"member": "W", "r²SCAN": 0.3}]}]}